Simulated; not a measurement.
{"material": "amorphous B₀.₆Dy₀.₄O₀.₉₁N₀.₃₉ on 4H-SiC", "family": "amorphous insulators on GaN and silicon carbide", "design": {"channel": "4H-SiC", "host": "B", "guest": "Dy", "share": 0.4, "nitrogen": 0.3}, "what": "one periodic stack of amorphous B₀.₆Dy₀.₄O₀.₉₁N₀.₃₉ and 4H-SiC(0001), with two interfaces", "formula": "Dy20B30C120H24N22O54Si120", "method": "Quenched from the melt with the learned potential PET-MAD, and partly relaxed in r²SCAN (our DFT code) with the channel's inner planes held. The barriers use this stack's line-up, HSE06 edges for the channel, and dielectric-dependent PBE0 edges for the vibrating glass. The channel is two mirrored halves, whose backs are capped with hydrogen and face each other across a gap.", "check_against_measurements": {"summary": "Barriers for holes were compared with 18 photoemission values from three groups, mostly of simple oxides on GaN. A change of insulator within one group's values was 0.63 eV off, against 1.03 eV for predicting no change, but among the metal oxides alone it was hardly better than predicting no change. Barriers for electrons failed the same check (1.6 eV off, no better than no change), and oxynitrides, the interface's own dipole and the other properties are unchecked.", "properties": {"barrier for holes": {"bar": "missed, with an error in a change of 0.63 eV, where 0.5 was allowed and predicting no change gives 1.03", "least_change_taken_as_resolved": "0.65 eV"}}, "failed": {"barrier for electrons": "an error in a change of 1.63 eV, against a bar of 0.50 and 1.60 for predicting no change"}}, "known_limit": "Against 12 measured cases on GaN and SiC, ten of this method's conduction edges were within about 0.8 eV, as often high as low. MgO's was about 3 eV too low, and that of an oxide of Al and Ti 1.5 eV too high. So a change in the barrier for electrons between insulators was no better than predicting none. Where our DFT code holds a lanthanide's 4f shell in the core, it uses pslibrary's PAW files with an added f projector. That projector was set by agreement with VASP, so a repeat in VASP isn't wholly independent.", "caveats": ["The learned potential treated Dy as Y. DFT has Dy with its 4f shell in the core, so the edges leave out any 4f levels.", "By our own rule, a cell is partly crystallised if its cations' strongest Bragg peak is over half a perfect crystal's. Glassy ones have 0.15 to 0.4 of it, and some lie between.", "The hybrid's gaps of these glasses can miss those of real films by about 2 eV either way. Silica's is 9.9 eV against a measured 8.9 (Afanas'ev and Stesmans, 2000), and MgO's barriers on GaN are 2.3 eV for holes and 0.1 for electrons, against a measured 1.2 and 2.8 (Supardan and colleagues, 2019)."], "quench_ps": 13.8, "partly_crystallised": false, "strongest_bragg_peak_of_the_cations": 0.165, "barriers_ev": {"electrons": 1.205, "holes": 1.558}, "r2scan_gap_at_one_k_point_ev": 0.019, "largest_force_left_ev_angstrom": 0.153, "structure_from_learned_potential": {"lattice_angstrom": [[9.228, 5.328, 0.0], [-9.228, 5.328, 0.0], [0.0, 0.0, 45.602]], "sites_fractional": [["Si", 0.9979, 0.4994, 0.6015], ["Si", 0.1597, 0.8307, 0.5987], ["Si", 0.0013, 0.0043, 0.6007], ["Si", 0.161, 0.3277, 0.6024], ["Si", 0.3319, 0.6649, 0.6006], ["Si", 0.334, 0.1675, 0.5995], ["Si", 0.4946, 0.4982, 0.6034], ["Si", 0.6568, 0.8296, 0.6034], ["Si", 0.4947, 0.9981, 0.6019], ["Si", 0.6564, 0.3287, 0.6012], ["Si", 0.8315, 0.6667, 0.5993], ["Si", 0.8275, 0.1691, 0.6031], ["C", 0.1648, 0.6656, 0.5873], ["C", 0.3287, 0.9974, 0.587], ["C", 0.1665, 0.1664, 0.5864], ["C", 0.3283, 0.4964, 0.588], ["C", 0.496, 0.8325, 0.587], ["C", 0.4959, 0.335, 0.5865], ["C", 0.6627, 0.6654, 0.5884], ["C", 0.8288, 0.999, 0.5896], ["C", 0.6614, 0.1645, 0.5872], ["C", 0.8288, 0.4972, 0.5875], ["C", 0.9958, 0.8347, 0.586], ["C", 0.9966, 0.332, 0.5879], ["Si", 0.1667, 0.6662, 0.5457], ["Si", 0.333, 0.9996, 0.5456], ["Si", 0.1669, 0.167, 0.5455], ["Si", 0.3324, 0.4989, 0.5464], ["Si", 0.4997, 0.8335, 0.546], ["Si", 0.4994, 0.3342, 0.5457], ["Si", 0.6654, 0.6664, 0.5464], ["Si", 0.832, 0.9997, 0.5469], ["Si", 0.6659, 0.1661, 0.5462], ["Si", 0.8321, 0.4988, 0.546], ["Si", 0.9992, 0.8341, 0.5451], ["Si", 0.9992, 0.3329, 0.5464], ["C", 0.1667, 0.5, 0.532], ["C", 0.3333, 0.8333, 0.532], ["C", 0.1667, 1.0, 0.532], ["C", 0.3333, 0.3333, 0.532], ["C", 0.5, 0.6667, 0.532], ["C", 0.5, 0.1667, 0.532], ["C", 0.6667, 0.5, 0.532], ["C", 0.8333, 0.8333, 0.532], ["C", 0.6667, 1.0, 0.532], ["C", 0.8333, 0.3333, 0.532], ["C", 0.0, 0.6667, 0.532], ["C", 0.0, 0.1667, 0.532], ["Si", 0.1667, 0.5, 0.4905], ["Si", 0.3333, 0.8333, 0.4905], ["Si", 0.1667, 1.0, 0.4905], ["Si", 0.3333, 0.3333, 0.4905], ["Si", 0.5, 0.6667, 0.4905], ["Si", 0.5, 0.1667, 0.4905], ["Si", 0.6667, 0.5, 0.4905], ["Si", 0.8333, 0.8333, 0.4905], ["Si", 0.6667, 1.0, 0.4905], ["Si", 0.8333, 0.3333, 0.4905], ["Si", 0.0, 0.6667, 0.4905], ["Si", 0.0, 0.1667, 0.4905], ["C", 0.1667, 0.6667, 0.4767], ["C", 0.3333, 0.0, 0.4767], ["C", 0.1667, 0.1667, 0.4767], ["C", 0.3333, 0.5, 0.4767], ["C", 0.5, 0.8333, 0.4767], ["C", 0.5, 0.3333, 0.4767], ["C", 0.6667, 0.6667, 0.4767], ["C", 0.8333, 0.0, 0.4767], ["C", 0.6667, 0.1667, 0.4767], ["C", 0.8333, 0.5, 0.4767], ["C", 0.0, 0.8333, 0.4767], ["C", 0.0, 0.3333, 0.4767], ["Si", 0.1667, 0.6667, 0.4353], ["Si", 0.3333, 0.0, 0.4353], ["Si", 0.1667, 0.1667, 0.4353], ["Si", 0.3333, 0.5, 0.4353], ["Si", 0.5, 0.8333, 0.4353], ["Si", 0.5, 0.3333, 0.4353], ["Si", 0.6667, 0.6667, 0.4353], ["Si", 0.8333, 0.0, 0.4353], ["Si", 0.6667, 0.1667, 0.4353], ["Si", 0.8333, 0.5, 0.4353], ["Si", 0.0, 0.8333, 0.4353], ["Si", 0.0, 0.3333, 0.4353], ["C", 1.0, 0.5, 0.4216], ["C", 0.1667, 0.8333, 0.4216], ["C", 0.0, 0.0, 0.4216], ["C", 0.1667, 0.3333, 0.4216], ["C", 0.3333, 0.6667, 0.4216], ["C", 0.3333, 0.1667, 0.4216], ["C", 0.5, 0.5, 0.4216], ["C", 0.6667, 0.8333, 0.4216], ["C", 0.5, 1.0, 0.4216], ["C", 0.6667, 0.3333, 0.4216], ["C", 0.8333, 0.6667, 0.4216], ["C", 0.8333, 0.1667, 0.4216], ["Si", 1.0, 0.5, 0.3801], ["Si", 0.1667, 0.8333, 0.3801], ["Si", 0.0, 0.0, 0.3801], ["Si", 0.1667, 0.3333, 0.3801], ["Si", 0.3333, 0.6667, 0.3801], ["Si", 0.3333, 0.1667, 0.3801], ["Si", 0.5, 0.5, 0.3801], ["Si", 0.6667, 0.8333, 0.3801], ["Si", 0.5, 1.0, 0.3801], ["Si", 0.6667, 0.3333, 0.3801], ["Si", 0.8333, 0.6667, 0.3801], ["Si", 0.8333, 0.1667, 0.3801], ["C", 0.1667, 0.6667, 0.3663], ["C", 0.3333, 0.0, 0.3663], ["C", 0.1667, 0.1667, 0.3663], ["C", 0.3333, 0.5, 0.3663], ["C", 0.5, 0.8333, 0.3663], ["C", 0.5, 0.3333, 0.3663], ["C", 0.6667, 0.6667, 0.3663], ["C", 0.8333, 0.0, 0.3663], ["C", 0.6667, 0.1667, 0.3663], ["C", 0.8333, 0.5, 0.3663], ["C", 0.0, 0.8333, 0.3663], ["C", 0.0, 0.3333, 0.3663], ["H", 0.1667, 0.6667, 0.3428], ["H", 0.3333, 0.0, 0.3428], ["H", 0.1667, 0.1667, 0.3428], ["H", 0.3333, 0.5, 0.3428], ["H", 0.5, 0.8333, 0.3428], ["H", 0.5, 0.3333, 0.3428], ["H", 0.6667, 0.6667, 0.3428], ["H", 0.8333, 0.0, 0.3428], ["H", 0.6667, 0.1667, 0.3428], ["H", 0.8333, 0.5, 0.3428], ["H", 0.0, 0.8333, 0.3428], ["H", 0.0, 0.3333, 0.3428], ["Si", 0.0005, 0.5001, 0.9994], ["Si", 0.167, 0.8379, 0.9992], ["Si", 0.0034, 0.0069, 0.0], ["Si", 0.1699, 0.3375, 0.0037], ["Si", 0.3309, 0.6714, 0.9976], ["Si", 0.3277, 0.1676, 0.0027], ["Si", 0.4925, 0.4993, 0.9988], ["Si", 0.6696, 0.8366, 0.9974], ["Si", 0.5064, 0.0035, 0.9988], ["Si", 0.6615, 0.3275, 0.0008], ["Si", 0.8347, 0.666, 0.9987], ["Si", 0.8394, 0.1775, 0.0011], ["C", 0.1659, 0.6705, 0.0129], ["C", 0.3361, 0.0023, 0.0132], ["C", 0.1655, 0.1688, 0.0163], ["C", 0.3349, 0.508, 0.0144], ["C", 0.5014, 0.8343, 0.0121], ["C", 0.4968, 0.3349, 0.0139], ["C", 0.6659, 0.6666, 0.0115], ["C", 0.8334, 0.0027, 0.0129], ["C", 0.6672, 0.1665, 0.0149], ["C", 0.8313, 0.4986, 0.0131], ["C", 0.999, 0.8348, 0.0132], ["C", 0.0046, 0.3391, 0.0158], ["Si", 0.1667, 0.6672, 0.0545], ["Si", 0.3341, 0.9999, 0.0549], ["Si", 0.1661, 0.1666, 0.0564], ["Si", 0.3342, 0.5025, 0.0553], ["Si", 0.5004, 0.8334, 0.0542], ["Si", 0.4995, 0.3341, 0.0553], ["Si", 0.6664, 0.6667, 0.0541], ["Si", 0.8328, 0.9999, 0.0546], ["Si", 0.6665, 0.1662, 0.0555], ["Si", 0.8332, 0.4999, 0.0547], ["Si", 0.9996, 0.8331, 0.0547], ["Si", 0.0006, 0.3345, 0.056], ["C", 0.1667, 0.5, 0.0689], ["C", 0.3333, 0.8333, 0.0689], ["C", 0.1667, 1.0, 0.0689], ["C", 0.3333, 0.3333, 0.0689], ["C", 0.5, 0.6667, 0.0689], ["C", 0.5, 0.1667, 0.0689], ["C", 0.6667, 0.5, 0.0689], ["C", 0.8333, 0.8333, 0.0689], ["C", 0.6667, 1.0, 0.0689], ["C", 0.8333, 0.3333, 0.0689], ["C", 0.0, 0.6667, 0.0689], ["C", 0.0, 0.1667, 0.0689], ["Si", 0.1667, 0.5, 0.1104], ["Si", 0.3333, 0.8333, 0.1104], ["Si", 0.1667, 1.0, 0.1104], ["Si", 0.3333, 0.3333, 0.1104], ["Si", 0.5, 0.6667, 0.1104], ["Si", 0.5, 0.1667, 0.1104], ["Si", 0.6667, 0.5, 0.1104], ["Si", 0.8333, 0.8333, 0.1104], ["Si", 0.6667, 1.0, 0.1104], ["Si", 0.8333, 0.3333, 0.1104], ["Si", 0.0, 0.6667, 0.1104], ["Si", 0.0, 0.1667, 0.1104], ["C", 0.1667, 0.6667, 0.1243], ["C", 0.3333, 0.0, 0.1243], ["C", 0.1667, 0.1667, 0.1243], ["C", 0.3333, 0.5, 0.1243], ["C", 0.5, 0.8333, 0.1243], ["C", 0.5, 0.3333, 0.1243], ["C", 0.6667, 0.6667, 0.1243], ["C", 0.8333, 0.0, 0.1243], ["C", 0.6667, 0.1667, 0.1243], ["C", 0.8333, 0.5, 0.1243], ["C", 0.0, 0.8333, 0.1243], ["C", 0.0, 0.3333, 0.1243], ["Si", 0.1667, 0.6667, 0.1657], ["Si", 0.3333, 0.0, 0.1657], ["Si", 0.1667, 0.1667, 0.1657], ["Si", 0.3333, 0.5, 0.1657], ["Si", 0.5, 0.8333, 0.1657], ["Si", 0.5, 0.3333, 0.1657], ["Si", 0.6667, 0.6667, 0.1657], ["Si", 0.8333, 0.0, 0.1657], ["Si", 0.6667, 0.1667, 0.1657], ["Si", 0.8333, 0.5, 0.1657], ["Si", 0.0, 0.8333, 0.1657], ["Si", 0.0, 0.3333, 0.1657], ["C", 1.0, 0.5, 0.1793], ["C", 0.1667, 0.8333, 0.1793], ["C", 0.0, 0.0, 0.1793], ["C", 0.1667, 0.3333, 0.1793], ["C", 0.3333, 0.6667, 0.1793], ["C", 0.3333, 0.1667, 0.1793], ["C", 0.5, 0.5, 0.1793], ["C", 0.6667, 0.8333, 0.1793], ["C", 0.5, 1.0, 0.1793], ["C", 0.6667, 0.3333, 0.1793], ["C", 0.8333, 0.6667, 0.1793], ["C", 0.8333, 0.1667, 0.1793], ["Si", 1.0, 0.5, 0.2209], ["Si", 0.1667, 0.8333, 0.2209], ["Si", 0.0, 0.0, 0.2209], ["Si", 0.1667, 0.3333, 0.2209], ["Si", 0.3333, 0.6667, 0.2209], ["Si", 0.3333, 0.1667, 0.2209], ["Si", 0.5, 0.5, 0.2209], ["Si", 0.6667, 0.8333, 0.2209], ["Si", 0.5, 1.0, 0.2209], ["Si", 0.6667, 0.3333, 0.2209], ["Si", 0.8333, 0.6667, 0.2209], ["Si", 0.8333, 0.1667, 0.2209], ["C", 0.1667, 0.6667, 0.2347], ["C", 0.3333, 0.0, 0.2347], ["C", 0.1667, 0.1667, 0.2347], ["C", 0.3333, 0.5, 0.2347], ["C", 0.5, 0.8333, 0.2347], ["C", 0.5, 0.3333, 0.2347], ["C", 0.6667, 0.6667, 0.2347], ["C", 0.8333, 0.0, 0.2347], ["C", 0.6667, 0.1667, 0.2347], ["C", 0.8333, 0.5, 0.2347], ["C", 0.0, 0.8333, 0.2347], ["C", 0.0, 0.3333, 0.2347], ["H", 0.1667, 0.6667, 0.2581], ["H", 0.3333, 0.0, 0.2581], ["H", 0.1667, 0.1667, 0.2581], ["H", 0.3333, 0.5, 0.2581], ["H", 0.5, 0.8333, 0.2581], ["H", 0.5, 0.3333, 0.2581], ["H", 0.6667, 0.6667, 0.2581], ["H", 0.8333, 0.0, 0.2581], ["H", 0.6667, 0.1667, 0.2581], ["H", 0.8333, 0.5, 0.2581], ["H", 0.0, 0.8333, 0.2581], ["H", 0.0, 0.3333, 0.2581], ["O", 0.1068, 0.3076, 0.8674], ["Dy", 0.5398, 0.357, 0.7194], ["O", 0.7228, 0.4945, 0.692], ["N", 0.4494, 0.9446, 0.8663], ["N", 0.5006, 0.2752, 0.9057], ["B", 0.4512, 0.9829, 0.8358], ["N", 0.4993, 0.5463, 0.8733], ["B", 0.5808, 0.3116, 0.8253], ["N", 0.0093, 0.7718, 0.6796], ["O", 0.0078, 0.7861, 0.8958], ["B", 0.4198, 0.0168, 0.7231], ["O", 0.6335, 0.3253, 0.7997], ["O", 0.1898, 0.3412, 0.968], ["N", 0.3182, 0.883, 0.7101], ["B", 0.4231, 0.7559, 0.7788], ["B", 0.1009, 0.5699, 0.719], ["B", 0.4963, 0.5414, 0.8418], ["N", 0.8592, 0.212, 0.9652], ["O", 0.3853, 0.8593, 0.7716], ["B", 0.8185, 0.7078, 0.7678], ["O", 0.6826, 0.6695, 0.9109], ["N", 0.7711, 0.0442, 0.7675], ["Dy", 0.6502, 0.0134, 0.6684], ["Dy", 0.6539, 0.4648, 0.937], ["O", 0.3791, 0.316, 0.7585], ["N", 0.1525, 0.2988, 0.6393], ["B", 0.5714, 0.9717, 0.8836], ["Dy", 0.181, 0.8517, 0.7565], ["B", 0.1624, 0.0995, 0.9498], ["O", 0.4669, 0.1993, 0.6809], ["Dy", 0.2311, 0.989, 0.6747], ["O", 0.2993, 0.1576, 0.9664], ["Dy", 0.3957, 0.0745, 0.9342], ["O", 0.1479, 0.521, 0.8904], ["B", 0.9545, 0.8314, 0.6999], ["O", 0.3436, 0.6644, 0.6371], ["O", 0.574, 0.04, 0.8205], ["N", 0.6291, 0.3128, 0.6381], ["Dy", 0.9052, 0.8519, 0.9295], ["O", 0.4943, 0.5024, 0.639], ["O", 0.0512, 0.9043, 0.7228], ["N", 0.563, 0.7756, 0.7708], ["O", 0.4624, 0.4908, 0.7008], ["O", 0.0306, 0.0252, 0.6368], ["O", 0.2903, 0.8722, 0.9083], ["O", 0.1695, 0.5237, 0.8382], ["Dy", 0.9561, 0.0429, 0.7318], ["Dy", 0.7387, 0.0488, 0.9325], ["B", 0.3101, 0.4134, 0.9507], ["O", 0.1561, 0.0869, 0.765], ["Dy", 0.2647, 0.4311, 0.6796], ["N", 0.8258, 0.8464, 0.7676], ["Dy", 0.1228, 0.6814, 0.9316], ["O", 0.57, 0.0596, 0.7187], ["B", 0.3459, 0.7709, 0.6989], ["O", 0.7098, 0.2899, 0.7409], ["O", 0.171, 0.8455, 0.963], ["O", 0.6977, 0.4914, 0.8841], ["O", 0.9172, 0.0988, 0.8136], ["O", 0.4834, 0.9935, 0.6374], ["O", 0.3263, 0.6768, 0.9613], ["O", 0.6348, 0.3058, 0.9657], ["B", 0.3087, 0.8951, 0.8787], ["B", 0.0599, 0.8654, 0.8701], ["O", 0.7099, 0.5704, 0.7595], ["N", 0.521, 0.2896, 0.8513], ["B", 0.8586, 0.1452, 0.7909], ["O", 0.1989, 0.9289, 0.8052], ["N", 0.2003, 0.892, 0.859], ["O", 0.5194, 0.0108, 0.9629], ["O", 0.0728, 0.2873, 0.717], ["B", 0.9563, 0.3447, 0.9518], ["Dy", 0.8268, 0.4011, 0.6666], ["Dy", 0.6559, 0.6403, 0.6736], ["O", 0.1521, 0.1503, 0.6799], ["Dy", 0.9002, 0.0912, 0.8634], ["O", 0.677, 0.8412, 0.9606], ["N", 0.3274, 0.6206, 0.7935], ["O", 0.2311, 0.6236, 0.7043], ["Dy", 0.314, 0.2991, 0.8849], ["N", 0.8147, 0.1935, 0.7031], ["O", 0.7066, 0.0912, 0.8813], ["B", 0.2802, 0.5415, 0.8188], ["O", 0.5478, 0.8803, 0.9069], ["O", 0.9878, 0.4469, 0.7054], ["O", 0.0694, 0.6108, 0.7443], ["Dy", 0.5775, 0.0861, 0.776], ["O", 0.8736, 0.2811, 0.7905], ["N", 0.4651, 0.7833, 0.6826], ["B", 0.3018, 0.1678, 0.756], ["N", 0.0268, 0.0245, 0.9633], ["B", 0.5782, 0.3419, 0.8798], ["B", 0.9618, 0.3046, 0.7093], ["Dy", 0.8589, 0.4649, 0.7726], ["O", 0.9913, 0.9288, 0.8544], ["O", 0.3513, 0.4615, 0.8289], ["O", 0.9987, 0.51, 0.6367], ["Dy", 1.0, 0.944, 0.8036], ["O", 0.8747, 0.0022, 0.9058], ["O", 0.8345, 0.6595, 0.9622], ["O", 0.9425, 0.7139, 0.7809], ["B", 0.4916, 0.2334, 0.6513], ["N", 0.0038, 0.4885, 0.962], ["O", 0.1291, 0.8212, 0.6348], ["Dy", 0.4893, 0.5397, 0.7816], ["O", 0.8564, 0.6834, 0.636], ["N", 0.4621, 0.4841, 0.9604], ["N", 0.2777, 0.4347, 0.9207], ["B", 0.4735, 0.7511, 0.6525], ["O", 0.0035, 0.3318, 0.923], ["O", 0.3542, 0.1667, 0.6359], ["N", 0.3824, 0.0992, 0.743], ["O", 0.6068, 0.5936, 0.8229], ["O", 0.8155, 0.1756, 0.6386], ["N", 0.6216, 0.8152, 0.6407], ["B", 0.7059, 0.1882, 0.7217], ["B", 0.7101, 0.8832, 0.7689], ["B", 0.1093, 0.1605, 0.6517], ["O", 0.8343, 0.8496, 0.6986], ["B", 0.6321, 0.5792, 0.8867], ["O", 0.1932, 0.1066, 0.9203], ["B", 0.1405, 0.4183, 0.9124], ["B", 0.2712, 0.934, 0.8298], ["Dy", 0.4813, 0.6761, 0.9277], ["B", 0.14, 0.4504, 0.8638], ["B", 0.993, 0.7524, 0.6498]]}, "structure_after_r2scan": {"lattice_angstrom": [[9.228, 5.328, 0.0], [-9.228, 5.328, 0.0], [0.0, 0.0, 45.602]], "sites_fractional": [["Si", 0.0016, 0.5002, 0.6011], ["Si", 0.1629, 0.8316, 0.5983], ["Si", 0.0023, 0.0036, 0.6004], ["Si", 0.1629, 0.3251, 0.6034], ["Si", 0.3349, 0.6653, 0.6004], ["Si", 0.3364, 0.1668, 0.5997], ["Si", 0.4971, 0.499, 0.6033], ["Si", 0.6623, 0.8313, 0.6025], ["Si", 0.4975, 0.9975, 0.602], ["Si", 0.6597, 0.3296, 0.6011], ["Si", 0.8355, 0.6671, 0.5993], ["Si", 0.83, 0.1694, 0.6025], ["C", 0.1679, 0.6663, 0.5871], ["C", 0.3316, 0.9977, 0.5871], ["C", 0.1687, 0.1656, 0.5867], ["C", 0.3294, 0.4956, 0.5884], ["C", 0.4985, 0.8323, 0.5869], ["C", 0.4976, 0.3351, 0.5867], ["C", 0.6659, 0.6651, 0.5884], ["C", 0.8314, 0.0, 0.5889], ["C", 0.663, 0.1641, 0.587], ["C", 0.8316, 0.4975, 0.5875], ["C", 0.9981, 0.8348, 0.5859], ["C", 0.9995, 0.3318, 0.5881], ["Si", 0.1674, 0.6664, 0.5457], ["Si", 0.3335, 0.9997, 0.5456], ["Si", 0.1675, 0.1671, 0.5457], ["Si", 0.3324, 0.4985, 0.5465], ["Si", 0.5001, 0.8337, 0.5459], ["Si", 0.4997, 0.3343, 0.5458], ["Si", 0.6662, 0.6662, 0.5464], ["Si", 0.8326, 0.0001, 0.5466], ["Si", 0.6662, 0.1662, 0.5461], ["Si", 0.8326, 0.4989, 0.546], ["Si", 0.9996, 0.8342, 0.5451], ["Si", 0.0001, 0.333, 0.5465], ["C", 0.1667, 0.5, 0.532], ["C", 0.3333, 0.8333, 0.532], ["C", 0.1667, 1.0, 0.532], ["C", 0.3333, 0.3333, 0.532], ["C", 0.5, 0.6667, 0.532], ["C", 0.5, 0.1667, 0.532], ["C", 0.6667, 0.5, 0.532], ["C", 0.8333, 0.8333, 0.532], ["C", 0.6667, 1.0, 0.532], ["C", 0.8333, 0.3333, 0.532], ["C", 0.0, 0.6667, 0.532], ["C", 0.0, 0.1667, 0.532], ["Si", 0.1667, 0.5, 0.4905], ["Si", 0.3333, 0.8333, 0.4905], ["Si", 0.1667, 1.0, 0.4905], ["Si", 0.3333, 0.3333, 0.4905], ["Si", 0.5, 0.6667, 0.4905], ["Si", 0.5, 0.1667, 0.4905], ["Si", 0.6667, 0.5, 0.4905], ["Si", 0.8333, 0.8333, 0.4905], ["Si", 0.6667, 1.0, 0.4905], ["Si", 0.8333, 0.3333, 0.4905], ["Si", 0.0, 0.6667, 0.4905], ["Si", 0.0, 0.1667, 0.4905], ["C", 0.1667, 0.6667, 0.4767], ["C", 0.3333, 0.0, 0.4767], ["C", 0.1667, 0.1667, 0.4767], ["C", 0.3333, 0.5, 0.4767], ["C", 0.5, 0.8333, 0.4767], ["C", 0.5, 0.3333, 0.4767], ["C", 0.6667, 0.6667, 0.4767], ["C", 0.8333, 0.0, 0.4767], ["C", 0.6667, 0.1667, 0.4767], ["C", 0.8333, 0.5, 0.4767], ["C", 0.0, 0.8333, 0.4767], ["C", 0.0, 0.3333, 0.4767], ["Si", 0.1667, 0.6667, 0.4353], ["Si", 0.3333, 0.0, 0.4353], ["Si", 0.1667, 0.1667, 0.4353], ["Si", 0.3333, 0.5, 0.4353], ["Si", 0.5, 0.8333, 0.4353], ["Si", 0.5, 0.3333, 0.4353], ["Si", 0.6667, 0.6667, 0.4353], ["Si", 0.8333, 0.0, 0.4353], ["Si", 0.6667, 0.1667, 0.4353], ["Si", 0.8333, 0.5, 0.4353], ["Si", 0.0, 0.8333, 0.4353], ["Si", 0.0, 0.3333, 0.4353], ["C", 1.0, 0.5, 0.4216], ["C", 0.1667, 0.8333, 0.4216], ["C", 0.0, 0.0, 0.4216], ["C", 0.1667, 0.3333, 0.4216], ["C", 0.3333, 0.6667, 0.4216], ["C", 0.3333, 0.1667, 0.4216], ["C", 0.5, 0.5, 0.4216], ["C", 0.6667, 0.8333, 0.4216], ["C", 0.5, 1.0, 0.4216], ["C", 0.6667, 0.3333, 0.4216], ["C", 0.8333, 0.6667, 0.4216], ["C", 0.8333, 0.1667, 0.4216], ["Si", 1.0, 0.5, 0.3801], ["Si", 0.1667, 0.8333, 0.3801], ["Si", 0.0, 0.0, 0.3801], ["Si", 0.1667, 0.3333, 0.3801], ["Si", 0.3333, 0.6667, 0.3801], ["Si", 0.3333, 0.1667, 0.3801], ["Si", 0.5, 0.5, 0.3801], ["Si", 0.6667, 0.8333, 0.3801], ["Si", 0.5, 1.0, 0.3801], ["Si", 0.6667, 0.3333, 0.3801], ["Si", 0.8333, 0.6667, 0.3801], ["Si", 0.8333, 0.1667, 0.3801], ["C", 0.1667, 0.6667, 0.3663], ["C", 0.3333, 0.0, 0.3663], ["C", 0.1667, 0.1667, 0.3663], ["C", 0.3333, 0.5, 0.3663], ["C", 0.5, 0.8333, 0.3663], ["C", 0.5, 0.3333, 0.3663], ["C", 0.6667, 0.6667, 0.3663], ["C", 0.8333, 0.0, 0.3663], ["C", 0.6667, 0.1667, 0.3663], ["C", 0.8333, 0.5, 0.3663], ["C", 0.0, 0.8333, 0.3663], ["C", 0.0, 0.3333, 0.3663], ["H", 0.1667, 0.6667, 0.3428], ["H", 0.3333, 0.0, 0.3428], ["H", 0.1667, 0.1667, 0.3428], ["H", 0.3333, 0.5, 0.3428], ["H", 0.5, 0.8333, 0.3428], ["H", 0.5, 0.3333, 0.3428], ["H", 0.6667, 0.6667, 0.3428], ["H", 0.8333, 0.0, 0.3428], ["H", 0.6667, 0.1667, 0.3428], ["H", 0.8333, 0.5, 0.3428], ["H", 0.0, 0.8333, 0.3428], ["H", 0.0, 0.3333, 0.3428], ["Si", 0.9996, 0.4986, 0.9984], ["Si", 0.1659, 0.836, 0.9987], ["Si", 0.0035, 0.0069, 0.9989], ["Si", 0.1718, 0.3368, 0.0031], ["Si", 0.3348, 0.6701, 0.9985], ["Si", 0.3279, 0.1657, 0.0029], ["Si", 0.4957, 0.4982, 0.9989], ["Si", 0.6691, 0.8343, 0.9978], ["Si", 0.5056, 0.0005, 0.9992], ["Si", 0.6591, 0.3245, 0.0008], ["Si", 0.8349, 0.6665, 0.9989], ["Si", 0.8384, 0.1773, 0.0004], ["C", 0.1664, 0.6687, 0.0122], ["C", 0.3348, 0.9999, 0.0131], ["C", 0.165, 0.1675, 0.0159], ["C", 0.3362, 0.5061, 0.0144], ["C", 0.5021, 0.8328, 0.0128], ["C", 0.4964, 0.333, 0.0142], ["C", 0.6666, 0.6659, 0.012], ["C", 0.8335, 0.0023, 0.0123], ["C", 0.6667, 0.1652, 0.0149], ["C", 0.8307, 0.4969, 0.0126], ["C", 0.9995, 0.8351, 0.0129], ["C", 0.0052, 0.3381, 0.0149], ["Si", 0.1666, 0.6669, 0.0544], ["Si", 0.3338, 0.9995, 0.0549], ["Si", 0.1658, 0.1664, 0.0562], ["Si", 0.3345, 0.5021, 0.0553], ["Si", 0.5006, 0.8331, 0.0545], ["Si", 0.4995, 0.3338, 0.0554], ["Si", 0.6664, 0.6665, 0.0543], ["Si", 0.8332, 0.0003, 0.0544], ["Si", 0.6668, 0.1661, 0.0555], ["Si", 0.8331, 0.4995, 0.0545], ["Si", 0.9999, 0.8338, 0.0546], ["Si", 0.001, 0.3346, 0.0556], ["C", 0.1667, 0.5, 0.0689], ["C", 0.3333, 0.8333, 0.0689], ["C", 0.1667, 1.0, 0.0689], ["C", 0.3333, 0.3333, 0.0689], ["C", 0.5, 0.6667, 0.0689], ["C", 0.5, 0.1667, 0.0689], ["C", 0.6667, 0.5, 0.0689], ["C", 0.8333, 0.8333, 0.0689], ["C", 0.6667, 1.0, 0.0689], ["C", 0.8333, 0.3333, 0.0689], ["C", 0.0, 0.6667, 0.0689], ["C", 0.0, 0.1667, 0.0689], ["Si", 0.1667, 0.5, 0.1104], ["Si", 0.3333, 0.8333, 0.1104], ["Si", 0.1667, 1.0, 0.1104], ["Si", 0.3333, 0.3333, 0.1104], ["Si", 0.5, 0.6667, 0.1104], ["Si", 0.5, 0.1667, 0.1104], ["Si", 0.6667, 0.5, 0.1104], ["Si", 0.8333, 0.8333, 0.1104], ["Si", 0.6667, 1.0, 0.1104], ["Si", 0.8333, 0.3333, 0.1104], ["Si", 0.0, 0.6667, 0.1104], ["Si", 0.0, 0.1667, 0.1104], ["C", 0.1667, 0.6667, 0.1243], ["C", 0.3333, 0.0, 0.1243], ["C", 0.1667, 0.1667, 0.1243], ["C", 0.3333, 0.5, 0.1243], ["C", 0.5, 0.8333, 0.1243], ["C", 0.5, 0.3333, 0.1243], ["C", 0.6667, 0.6667, 0.1243], ["C", 0.8333, 0.0, 0.1243], ["C", 0.6667, 0.1667, 0.1243], ["C", 0.8333, 0.5, 0.1243], ["C", 0.0, 0.8333, 0.1243], ["C", 0.0, 0.3333, 0.1243], ["Si", 0.1667, 0.6667, 0.1657], ["Si", 0.3333, 0.0, 0.1657], ["Si", 0.1667, 0.1667, 0.1657], ["Si", 0.3333, 0.5, 0.1657], ["Si", 0.5, 0.8333, 0.1657], ["Si", 0.5, 0.3333, 0.1657], ["Si", 0.6667, 0.6667, 0.1657], ["Si", 0.8333, 0.0, 0.1657], ["Si", 0.6667, 0.1667, 0.1657], ["Si", 0.8333, 0.5, 0.1657], ["Si", 0.0, 0.8333, 0.1657], ["Si", 0.0, 0.3333, 0.1657], ["C", 1.0, 0.5, 0.1793], ["C", 0.1667, 0.8333, 0.1793], ["C", 0.0, 0.0, 0.1793], ["C", 0.1667, 0.3333, 0.1793], ["C", 0.3333, 0.6667, 0.1793], ["C", 0.3333, 0.1667, 0.1793], ["C", 0.5, 0.5, 0.1793], ["C", 0.6667, 0.8333, 0.1793], ["C", 0.5, 1.0, 0.1793], ["C", 0.6667, 0.3333, 0.1793], ["C", 0.8333, 0.6667, 0.1793], ["C", 0.8333, 0.1667, 0.1793], ["Si", 1.0, 0.5, 0.2209], ["Si", 0.1667, 0.8333, 0.2209], ["Si", 0.0, 0.0, 0.2209], ["Si", 0.1667, 0.3333, 0.2209], ["Si", 0.3333, 0.6667, 0.2209], ["Si", 0.3333, 0.1667, 0.2209], ["Si", 0.5, 0.5, 0.2209], ["Si", 0.6667, 0.8333, 0.2209], ["Si", 0.5, 1.0, 0.2209], ["Si", 0.6667, 0.3333, 0.2209], ["Si", 0.8333, 0.6667, 0.2209], ["Si", 0.8333, 0.1667, 0.2209], ["C", 0.1667, 0.6667, 0.2347], ["C", 0.3333, 0.0, 0.2347], ["C", 0.1667, 0.1667, 0.2347], ["C", 0.3333, 0.5, 0.2347], ["C", 0.5, 0.8333, 0.2347], ["C", 0.5, 0.3333, 0.2347], ["C", 0.6667, 0.6667, 0.2347], ["C", 0.8333, 0.0, 0.2347], ["C", 0.6667, 0.1667, 0.2347], ["C", 0.8333, 0.5, 0.2347], ["C", 0.0, 0.8333, 0.2347], ["C", 0.0, 0.3333, 0.2347], ["H", 0.1667, 0.6667, 0.2581], ["H", 0.3333, 0.0, 0.2581], ["H", 0.1667, 0.1667, 0.2581], ["H", 0.3333, 0.5, 0.2581], ["H", 0.5, 0.8333, 0.2581], ["H", 0.5, 0.3333, 0.2581], ["H", 0.6667, 0.6667, 0.2581], ["H", 0.8333, 0.0, 0.2581], ["H", 0.6667, 0.1667, 0.2581], ["H", 0.8333, 0.5, 0.2581], ["H", 0.0, 0.8333, 0.2581], ["H", 0.0, 0.3333, 0.2581], ["O", 0.128, 0.3135, 0.867], ["Dy", 0.5571, 0.3552, 0.7175], ["O", 0.7396, 0.4939, 0.691], ["N", 0.4771, 0.9564, 0.8671], ["N", 0.5163, 0.2777, 0.905], ["B", 0.4931, 0.003, 0.8372], ["N", 0.5274, 0.5523, 0.8743], ["B", 0.6138, 0.3249, 0.8245], ["N", 0.0215, 0.7563, 0.6795], ["O", 0.0254, 0.7984, 0.8884], ["B", 0.4466, 0.0209, 0.722], ["O", 0.6551, 0.3347, 0.7978], ["O", 0.1981, 0.343, 0.9675], ["N", 0.3427, 0.8857, 0.7094], ["B", 0.4564, 0.7653, 0.7789], ["B", 0.1187, 0.5726, 0.7182], ["B", 0.5246, 0.5462, 0.843], ["N", 0.8567, 0.2134, 0.9642], ["O", 0.4177, 0.8677, 0.7719], ["B", 0.8542, 0.7278, 0.7674], ["O", 0.7104, 0.6763, 0.9117], ["N", 0.7872, 0.0521, 0.7666], ["Dy", 0.6614, 0.0138, 0.6683], ["Dy", 0.6739, 0.4675, 0.9375], ["O", 0.4134, 0.3225, 0.7588], ["N", 0.1588, 0.2945, 0.6407], ["B", 0.5964, 0.9779, 0.8853], ["Dy", 0.2103, 0.8591, 0.7555], ["B", 0.1679, 0.1037, 0.9494], ["O", 0.4768, 0.1961, 0.6806], ["Dy", 0.2406, 0.9806, 0.6746], ["O", 0.3001, 0.1544, 0.9666], ["Dy", 0.415, 0.0866, 0.9352], ["O", 0.1575, 0.52, 0.8907], ["B", 0.9737, 0.8218, 0.6999], ["O", 0.3536, 0.6668, 0.6371], ["O", 0.6118, 0.0543, 0.8214], ["N", 0.6358, 0.3161, 0.638], ["Dy", 0.9444, 0.8456, 0.9272], ["O", 0.4948, 0.5049, 0.6392], ["O", 0.0807, 0.9054, 0.7206], ["N", 0.5924, 0.7789, 0.77], ["O", 0.4824, 0.4925, 0.6997], ["O", 0.025, 0.0213, 0.6364], ["O", 0.305, 0.8843, 0.9075], ["O", 0.2019, 0.5356, 0.8388], ["Dy", 0.995, 0.0565, 0.7257], ["Dy", 0.7773, 0.0375, 0.932], ["B", 0.3207, 0.4155, 0.9506], ["O", 0.1854, 0.098, 0.7615], ["Dy", 0.3039, 0.4666, 0.6743], ["N", 0.8584, 0.8649, 0.7659], ["Dy", 0.1735, 0.6836, 0.9342], ["O", 0.5958, 0.0616, 0.7176], ["B", 0.3645, 0.7702, 0.6986], ["O", 0.7345, 0.2941, 0.7393], ["O", 0.1646, 0.8388, 0.9622], ["O", 0.7217, 0.494, 0.8857], ["O", 0.9462, 0.1154, 0.8109], ["O", 0.4903, 0.9926, 0.6378], ["O", 0.3371, 0.6749, 0.9618], ["O", 0.6261, 0.2968, 0.9658], ["B", 0.335, 0.9131, 0.8786], ["B", 0.0903, 0.8887, 0.8656], ["O", 0.7441, 0.5883, 0.7604], ["N", 0.5573, 0.2989, 0.8508], ["B", 0.8812, 0.1564, 0.7887], ["O", 0.2483, 0.9631, 0.8034], ["N", 0.2381, 0.9224, 0.8573], ["O", 0.5154, 0.0018, 0.9637], ["O", 0.1041, 0.3021, 0.7149], ["B", 0.96, 0.344, 0.9506], ["Dy", 0.8384, 0.3944, 0.666], ["Dy", 0.6762, 0.6444, 0.6735], ["O", 0.1409, 0.1232, 0.6804], ["Dy", 0.9241, 0.0957, 0.8615], ["O", 0.6753, 0.8352, 0.9613], ["N", 0.3655, 0.6322, 0.7949], ["O", 0.2477, 0.6252, 0.7031], ["Dy", 0.3316, 0.3006, 0.886], ["N", 0.8423, 0.1946, 0.7025], ["O", 0.7345, 0.0921, 0.8828], ["B", 0.3127, 0.5498, 0.8202], ["O", 0.5669, 0.8851, 0.9085], ["O", 0.0026, 0.4513, 0.7052], ["O", 0.0956, 0.6171, 0.744], ["Dy", 0.6041, 0.1019, 0.7759], ["O", 0.8919, 0.291, 0.7884], ["N", 0.4818, 0.7764, 0.6823], ["B", 0.3331, 0.1755, 0.7548], ["N", 0.0265, 0.0282, 0.9616], ["B", 0.6016, 0.3466, 0.8799], ["B", 0.9882, 0.3121, 0.7081], ["Dy", 0.8821, 0.4752, 0.7704], ["O", 0.0314, 0.9594, 0.8494], ["O", 0.3801, 0.4678, 0.8295], ["O", 0.0066, 0.5138, 0.6364], ["Dy", 0.041, 0.9741, 0.7999], ["O", 0.9015, 0.989, 0.9024], ["O", 0.8367, 0.6628, 0.9628], ["O", 0.9809, 0.737, 0.7795], ["B", 0.4985, 0.232, 0.651], ["N", 0.0046, 0.4878, 0.9605], ["O", 0.1362, 0.8227, 0.6345], ["Dy", 0.5257, 0.543, 0.782], ["O", 0.8635, 0.6831, 0.636], ["N", 0.472, 0.484, 0.9603], ["N", 0.29, 0.4374, 0.9205], ["B", 0.4885, 0.7535, 0.6518], ["O", 0.0142, 0.3237, 0.923], ["O", 0.3598, 0.1654, 0.6362], ["N", 0.4109, 0.104, 0.7421], ["O", 0.6349, 0.5981, 0.8239], ["O", 0.8193, 0.1778, 0.6381], ["N", 0.6348, 0.8194, 0.6399], ["B", 0.733, 0.1895, 0.7212], ["B", 0.74, 0.896, 0.7676], ["B", 0.1081, 0.1524, 0.6525], ["O", 0.8553, 0.8428, 0.699], ["B", 0.6613, 0.586, 0.8875], ["O", 0.205, 0.1122, 0.9202], ["B", 0.1499, 0.4133, 0.9119], ["B", 0.3081, 0.9614, 0.8289], ["Dy", 0.507, 0.6766, 0.9274], ["B", 0.1614, 0.4565, 0.864], ["B", 0.0011, 0.7439, 0.6496]]}, "definitions": "The barrier for holes is the channel's valence edge less the insulator's, and that for electrons is the insulator's conduction edge less the channel's. By our own rule, the glass's valence edge passes over one filled level for every 20 anions, which in oxides usually puts it 0.2 to 0.7 eV under the highest, and with nitrogen can put it further. Its conduction edge passes over up to as many empty levels that are spread over fewer than ten atoms.", "run_times": ["r²SCAN and HSE06 on the channel's crystal in our DFT code (8 atoms): 8 s on 16 vCPUs (Intel Xeon).", "melt, quench and vibrations of the glass with PET-MAD, 6 runs (120 atoms): 1,393 to 1,706 s each on 4 vCPUs (Intel Xeon).", "r²SCAN relaxation of the glass in our DFT code, 6 runs (120 atoms): 277 to 941 s each on 16 vCPUs (Intel Xeon).", "levels of the glass in our DFT code, once with HSE06 and twice with dielectric-dependent PBE0, 6 runs (120 atoms): 308 to 363 s each on 16 vCPUs (Intel Xeon).", "melt and quench of the insulator on the channel with PET-MAD, 10 runs (294 atoms): 1,207 to 2,501 s each on 16 vCPUs (AMD EPYC).", "r²SCAN relaxation of the stack in our DFT code, 10 runs (390 atoms): 227 to 602 s each on 16 vCPUs (Intel Xeon)."]}